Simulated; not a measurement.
{"step": "CCHCHC* + O* → CCHCC* + OH*", "face": "W(110)", "about": "Part of a network of reactions for the thermal atomic layer deposition of W on itself. The slab was cut from the crystal at rev-vdW-DF2's lattice (a = 3.172 Å), and is 6.7 Å thick, with its lowest 50% of atoms held. In rev-vdW-DF2's tests of this slab with Cl, CO and an adatom, a finer k-mesh than the energies' moved an energy of adsorption by up to 0.04 eV (2.1%), a wider cell (where the site was the same) by 0.010 eV (0.5%), and more held layers by 0.02 eV (0.8%), where the percentages are of those energies' mean size.", "method": "Plane-wave PAW DFT in our DFT code. rev-vdW-DF2 made the structures and vibrations, from starts that learned potentials proposed, and r²SCAN+rVV10, optB88-vdW and RPBE are single points on those structures. optB88-vdW is close kin to rev-vdW-DF2, so their agreement shows little, and RPBE has no dispersion, so it binds large fragments too weakly. A star marks what is adsorbed. Each fragment is alone in its cell on a clean face, where a film that grows is crowded and rough. Energies are electronic, with no zero-point energy unless they say so. The slab is W64, with its lowest 32 atoms held, in a cell of 1.14 nm² by 22.5 Å, with a dipole correction. Its k-mesh is 3×3 for structures and 3×3 for energies, which are extrapolated from a Gaussian smearing of 0.2 eV. Each energy had a search for lower electronic states. rev-vdW-DF2's also tested for a magnet, and the other methods have spin only where it found one. Wavenumbers are with the slab held still, so by the reduced mass the stretch of a bond to one of its atoms is too low, by up to about half where that atom is much the lighter. Reactants and products are each at their lowest found, and apart, from runs that aren't among those timed here. Atoms count as bonded within 1.22 times the sum of their covalent radii plus 0.1 Å, and hollows of different stacking aren't told apart.", "search": "The learned potential PET-MAD began 18 scans and 40 guesses with the bonds half made, and refined the lowest, which it also tried at 24 other places. Another learned potential climbed from 32 copies of the lowest tops. DFT tried 3 of the lowest paths, and a lower one may exist. Moves between sites and conformers are taken to be faster than the step. One calculator jumped between all these structures, which is the likely cause of any warning on its trajectory's energy.", "known_errors": ["Against 15 barriers of small molecules on Ru, Rh, Ir and NiAl, derived from measurements (three are those of functionals that match molecular beams, one of them RPBE), the mean absolute error was 0.41 eV (46% of the mean size) in rev-vdW-DF2, 0.50 (55%) in r²SCAN+rVV10, 0.35 (39%) in optB88-vdW and 0.16 (18%) in RPBE. On average rev-vdW-DF2 put the 7 from the gas 0.56 eV (77%) too low, the 5 splittings on the surface 0.29 eV (31%) too low and the 3 recombinations 0.28 eV (22%) too high. In rev-vdW-DF2, 29 differences between them of over 0.2 eV (0.87 on average) were 58% off, and 86% had the right sign. So rev-vdW-DF2 missed our pass mark (0.2 eV and 25%, with differences under 50% off and 85% right in sign). RPBE met it. Trends between faces are barely tested. No measured case had a halogen, a precursor or a large ligand, or was on Mo or a silicide.", "A random 162 steps were searched again on PET-MAD alone, about three times as hard and from another seed. In rev-vdW-DF2 its top was over 0.1 eV lower (about 14% of a typical barrier) in 24, and that much higher in 11. Only 10 of the lower ones were converged saddles that lead to the products, and those were at most 0.5 eV lower.", "As a test of the program alone, VASP made r²SCAN+rVV10 single points on the same structures for 1099 steps of smaller fragments without spin. Its barriers differed from our DFT code's by a mean 0.004 eV (0.6% of their mean size), and by at most 0.03."], "outcome": "The top is a saddle that was converged on DFT's forces, with a negative curvature along its mode. DFT relaxations from its two sides gave the structures before and after it. Those could stop at 0.05 eV/Å, so either may be a shelf and no true minimum.", "top_above_the_reactants_eV": {"rev-vdW-DF2": 2.35, "r²SCAN+rVV10": 2.5, "optB88-vdW": 2.43, "RPBE": 2.44, "range": "0.15 eV, 6% of their mean size (0.15 eV without RPBE)"}, "reaction_energy_eV": {"rev-vdW-DF2": 1.26, "r²SCAN+rVV10": 1.3, "optB88-vdW": 1.32, "RPBE": 1.34, "range": "0.08 eV, 6% of their mean size (0.06 eV without RPBE)", "signs": "agree"}, "rates": {"about": "By transition-state theory, at kT/h over the highest in free energy of the top and the two sides, with no tunnelling, diffusion or count of equivalent paths. Where two fragments meet, a constant is per site, and is to be multiplied by both coverages. The adsorbate's atoms vibrate harmonically on a rigid slab, with imaginary modes and those under 50 cm⁻¹ raised to that, which understates the entropy of what is loosely bound.", "°C": [200, 300, 400], "forward": {"rev-vdW-DF2_zero_point_change_to_the_top_eV": -0.18, "rev-vdW-DF2_prefactor_over_the_top_at_300_°C_per_s": "1.0e+13", "log10_rate_constant_per_s": {"rev-vdW-DF2": [-10.2, -6.1, -3.2], "r²SCAN+rVV10": [-11.8, -7.4, -4.3], "optB88-vdW": [-11.1, -6.8, -3.8], "RPBE": [-11.2, -6.9, -3.9], "range": [1.6, 1.3, 1.1], "range_without_RPBE": [1.6, 1.3, 1.1]}}, "backward": {"rev-vdW-DF2_zero_point_change_to_the_top_eV": -0.14, "rev-vdW-DF2_prefactor_over_the_top_at_300_°C_per_s": "6.6e+12", "log10_rate_constant_per_s": {"rev-vdW-DF2": [2.7, 4.5, 5.7], "r²SCAN+rVV10": [1.6, 3.6, 5.0], "optB88-vdW": [2.5, 4.3, 5.6], "RPBE": [2.6, 4.4, 5.7], "range": [1.1, 0.9, 0.7], "range_without_RPBE": [1.1, 0.9, 0.7]}}}, "in_rev-vdW-DF2": {"apart": {"CCHCHC*": "C to 3 W (×2); C to 1 W (×2)", "O*": "O to 3 W", "CCHCC*": "C to 3 W (×3); C to 1 W", "OH*": "O to 3 W"}, "along_the_path": {"before": {"eV_against_the_top_on_the_structures_mesh": -2.2, "parting_C4–H5_Å": 1.1, "forming_H5–O7_Å": 2.75, "bonded": "C to 3 W (×2); C to 1 W (×2); O to 3 W"}, "top": {"eV_against_the_top_on_the_structures_mesh": 0.0, "parting_C4–H5_Å": 1.69, "forming_H5–O7_Å": 1.16, "bonded": "C to 3 W (×2); C to 1 W; C to 2 W; O to 3 W"}, "after": {"eV_against_the_top_on_the_structures_mesh": -0.84, "parting_C4–H5_Å": 3.45, "forming_H5–O7_Å": 0.98, "bonded": "C to 3 W (×3); C to 1 W; O to 2 W"}}, "at_the_top": {"bonds_to_the_slab_Å": {"C1–W(s)": [2.05, 2.22, 2.34], "C2–W(s)": [2.24], "C4–W(s)": [2.23, 2.53], "C6–W(s)": [2.04, 2.18, 2.2], "O7–W(s)": [2.06, 2.22, 2.31]}, "own_bonds_Å": {"C1–C2": 1.44, "C2–H3": 1.09, "C2–C4": 1.48, "C4–C6": 1.43, "H5–O7": 1.16}, "bader_charge_e": -2.93, "bader_charges_e": {"C1": -0.88, "C2": -0.14, "H3": 0.07, "C4": -0.41, "H5": 0.47, "C6": -0.87, "O7": -1.16}, "work_function_eV": {"clean": 5.02, "with_it": 4.97}, "d_band_centre_of_the_bonded_atoms_when_clean_eV": 0.0, "largest_move_of_a_slab_atom_Å": 0.13, "wavenumbers_cm-1": "1312i 202 230 276 317 348 386 401 461 477 505 562 668 742 935 1080 1141 1171 1223 1356 3049", "structure_Å": "C1 0.00 0.00 1.43; C2 -0.65 -1.06 2.17; H3 -1.40 -0.88 2.94; C4 -0.21 -2.44 1.87; H5 -1.29 -3.73 1.97; C6 1.10 -2.70 1.35; O7 -1.98 -4.50 1.43; W(s) -1.33 -1.09 0.04; W(s) 0.55 1.47 0.12; W(s) 1.54 -1.03 0.01; W(s) -0.32 -3.70 0.03; W(s) 2.40 -3.65 0.10; W(s) -2.15 -6.24 0.07; W(s) -3.19 -3.64 0.00"}}, "run_times": ["a search for a fragment's poses with the learned potential PET-MAD (70 atoms): 406 s on 16 vCPUs (Intel Xeon).", "a search for a step's saddles with the learned potential PET-MAD (71 atoms): 279 s on 16 vCPUs (Intel Xeon).", "rev-vdW-DF2 search for a saddle and its ends in our DFT code, with the learned potential PET-MAD choosing the steps, 2 runs (71 atoms): 885 to 3,745 s each on 16 vCPUs (AMD EPYC, Intel Xeon).", "rev-vdW-DF2 relaxation of a slab in our DFT code (64 atoms): 78 s on 16 vCPUs (Intel Xeon).", "rev-vdW-DF2 single point on a slab in our DFT code, with a search for lower electronic states, 3 runs (64 to 71 atoms): 35 to 337 s each on 16 vCPUs (AMD EPYC).", "r²SCAN+rVV10 single point on a slab in our DFT code, with a search for lower electronic states, 2 runs (64 to 71 atoms): 196 to 246 s each on 16 vCPUs (AMD EPYC, Intel Xeon).", "optB88-vdW single point on a slab in our DFT code, with a search for lower electronic states, 2 runs (64 to 71 atoms): 75 to 302 s each on 16 vCPUs (AMD EPYC, Intel Xeon).", "RPBE single point on a slab in our DFT code, with a search for lower electronic states, 2 runs (64 to 71 atoms): 36 to 59 s each on 16 vCPUs (AMD EPYC).", "searches for saddles and their ends with a learned potential, and not DFT (71 atoms): 15 s on one shared H100.", "rev-vdW-DF2 force constants of an adsorbate by finite differences in our DFT code, 2 runs (71 atoms): 725 to 1,498 s each on 16 vCPUs (AMD EPYC, Intel Xeon)."]}